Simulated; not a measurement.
{"formula": "MnIr6Ga5", "space_group": "Immm", "property": "electric field gradients and quadrupole couplings", "method": {"name": "r²SCAN", "program": "dft", "known_error": "These runs use the DFT code's usual PAW data, as the ground state did."}, "notes": ["The gradients are for atoms at rest. Vzz is the tensor's principal value of largest size. A coupling is the size of eQVzz/h, for the isotope's tabulated quadrupole moment Q (Stone, IAEA, INDC(NDS)-0833, 2021). A site's number counts its element's sites in the structure's order.", "Spin–orbit coupling is left out, which can move the gradients at and beside Ir. In our tests it moved some heavy elements' by next to nothing, and Bi's in Bi₂Se₃ by over half.", "The remaining notes are on the crystal's structure and ground state.", "r²SCAN can give a metal moments that are too large, or that the real one lacks, and can choose the wrong order."], "caution": "Some of these results are doubtful; see the notes after them.", "values": {"sites": {"Mn": {"Vzz_1e21_V_per_m2": -0.34, "asymmetry": 0.29, "isotope": "55Mn", "quadrupole_coupling_size_MHz": 2.7, "highest_NQR_line_MHz": 0.797}, "Ir1": {"Vzz_1e21_V_per_m2": 4.94, "asymmetry": 0.29, "Vzz_axis": "along c", "isotope": "191Ir", "quadrupole_coupling_size_MHz": 97.5, "highest_NQR_line_MHz": 49.5}, "Ir2": {"Vzz_1e21_V_per_m2": -3.39, "asymmetry": 0.52, "isotope": "191Ir", "quadrupole_coupling_size_MHz": 66.8, "highest_NQR_line_MHz": 34.9}, "Ga1": {"Vzz_1e21_V_per_m2": 2.9, "asymmetry": 0.77, "isotope": "69Ga", "quadrupole_coupling_size_MHz": 12.0, "highest_NQR_line_MHz": 6.56}, "Ga2": {"Vzz_1e21_V_per_m2": 0.27, "asymmetry": 0.61, "isotope": "69Ga", "quadrupole_coupling_size_MHz": 1.1, "highest_NQR_line_MHz": 0.581}, "Ga3": {"Vzz_1e21_V_per_m2": 1.27, "asymmetry": 0.59, "isotope": "69Ga", "quadrupole_coupling_size_MHz": 5.24, "highest_NQR_line_MHz": 2.77}}}, "structure": {"cell": {"a": 4.273, "b": 6.065, "c": 12.827}, "sites": [["Mn", "2a", 0, 0, 0], ["Ir", "4h", 0, 0.2421, 0.5], ["Ir", "8l", 0, 0.2534, 0.1694], ["Ga", "2d", 0.5, 0, 0.5], ["Ga", "4i", 0, 0, 0.3321], ["Ga", "4j", 0.5, 0, 0.1607]], "relaxed_in": "r²SCAN", "starting_structure": "a calculated one from the Alexandria database"}, "ground_state": {"method": "r²SCAN", "program": "dft", "energy_above_hull_meV_per_atom": 0, "magnetic_order": "antiferromagnetic", "kind_of_order_is_decided_in_this_method": false}, "notes_on_the_results": {"notes": ["At Ir2, a coarser mesh of k-points changes the gradient by 9%.", "By Löwdin's projections in the DFT code, Ir1's d orbitals hold 8.17 electrons, and dxy + dx²−y² − (dxz + dyz)/2 − dz² is +0.03, with z along the axis of Vzz; Ir2's d orbitals hold 8.15 electrons, and dxy + dx²−y² − (dxz + dyz)/2 − dz² is −0.02, with z along the axis of Vzz. These counts move charge from anions to cations, so they compare only between sites with like neighbours, and to about 0.03 electron. A positive imbalance makes Vzz more positive, but uneven p orbitals, which aren't counted, often outweigh it.", "The gradient at Ir1 and Ir2 is less sure than the known error says.", "At Mn, Ga1, Ga2 and Ga3, a coarser mesh of k-points may change the gradient by up to a quarter, or by 0.04 × 10²¹ V/m² where it is small.", "The gradients are those of the magnetic state, whose order, uneven filling of the orbitals or slight distortion can give a site a gradient or an asymmetry that the structure's symmetry forbids. Where it makes a site's atoms differ, the largest is given. Vzz runs from −3.39 to −3.22 at Ir2 and from +0.17 to +0.27 at Ga2. An NQR line leaves out the hyperfine field of that order, which would split it.", "The remaining notes are on the crystal's structure and ground state.", "The magnetic order is undecided, since the lowest states are too close to rank with confidence."]}, "run_times": {"this_property": ["r²SCAN single point with electric field gradients (48 atoms, 196 k-points, spin-polarised): 3.8 min on 16 vCPUs (Intel Xeon).", "r²SCAN single point with electric field gradients on a coarser k-mesh as a check (48 atoms, 80 k-points, spin-polarised): 2.9 min on 16 vCPUs (Intel Xeon).", "r²SCAN single point (48 atoms, 144 k-points, spin-polarised): 5.0 min on 16 vCPUs (AMD EPYC).", "Together these used 3.1 vCPU-hours."]}}